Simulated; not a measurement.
{"material": "amorphous ZrO₂", "defect": "Mg in place of Zr", "method": "These results are calculated by density functional theory, in the hybrid HSE06 unless a key names another functional. The film is modelled by 6 periodic cells, with no surface, which were chosen from 12 for a low energy and a wide gap. First the learned potential PET-MAD-S 1.6 quenched them from the melt at about 70 K/ps, with springs to keep hot anions from pairing. r²SCAN then aged each by keeping whichever of over 100 local disturbances lowered it, and r²SCAN+rVV10 relaxed it to zero stress. Plain r²SCAN then relaxed its atoms once more. Each site is a random Zr atom of a cell. The film only relaxes about the defect, and isn't melted or annealed with it, so an impurity that was there during growth may be bonded otherwise. Our plane-wave PAW DFT code relaxed each charge at fixed volume and spin, first in r²SCAN (500 eV) from distorted starts and from the neighbouring charges' structures, and then in HSE06 (450 eV) from the best of those, at Γ. Spin–orbit coupling and zero-point motion are left out. Charged cells have Kumagai and Oba's correction, and vertical levels that of Gake et al., both in our own code, with the film's dielectric constants from perturbation theory in r²SCAN, at Γ in one to three of its cells.", "known_error": "In our tests, mostly on vacancies, H and main-group guests in oxides and nitrides, a site's thermodynamic level in HSE06 moved by 0.05 eV in VASP at the same structures (root mean square), by 0.2 in a cell four times as large, and by 0.2 with 60% more starts, which moved a mean of six sites by 0.1. Most hardly moved, and a few by 1 eV or more. Those starts moved HSE06's vertical levels by 0.4 eV, and formation energies in both HSE06 and r²SCAN by 0.2, apart from two sites in Si₃N₄. Where we compared them, HSE06's gaps of such cells lay from about 1.5 eV under measured ones (SiO₂ and AlN) to about 1 over (Nb₂O₅), so whether a level near an edge is in a real film's gap isn't settled.", "check_against_measurements": "In HSE06, eleven vertical levels in amorphous oxides were 0.9 eV from measured absorption, photoemission and detrapping energies (root mean square), which misses our bar of 0.6, though an absorption also has the attraction that these leave out. The error in a change was 1.2 eV, against 2.1 for predicting none. HSE06's thermodynamic levels in two silicate glasses failed against redox potentials in melts: under 80% of pairs were in order, and changes were worse than predicting none. A melt compensates each charge and these cells don't, and the errors follow the defect's charge, by about 1 eV for each unit.", "definitions": "A level is the Fermi level at which two relaxed charges are equal in energy, whatever barrier lies between them. A vertical level keeps the atoms of its first charge, and has no attraction between electron and hole. Each method's edges are its own highest filled and lowest empty levels of the same cell with nothing added. They can be tail states, and they and the film's own traps can lie on the miscoordinated atoms that a fast quench leaves. U is the level at which a charge gains an electron less that at which it loses one. It is given only at sites where every carrier is on or beside the defect, and the spin on the Mg changes in both steps with no bond between anions made or broken, so its mean needn't be the difference of the mean levels. A carrier counts as spread if under about half of it lies in a sphere of 15 atoms' volume. So small a cell can't hold a shallow, hydrogen-like state. A state with no unpaired electron is spin-restricted. Each method has its own state of each charge, which is the lowest that it found, except that one with a spread carrier has to be 0.7 eV lower to count, and one with a carrier trapped elsewhere 0.5 eV. Charges that weren't tried can be lower, as the film itself can trap further carriers. A bond is any contact within 0.45 Å of the covalent radii's sum that no third atom bridges at over 80°. Formation energies have the Fermi level at the method's own valence edge, and exchange atoms with hcp Mg and ω-Zr. They leave out what the glass itself gained, where undoing the defect shows a gain. If the Mg held all the change, its formal valence would be the charge plus 4.", "charges_tried": ["0", "−1", "−2"], "sites": 6, "levels": [{"charges": "0/−1", "above_valence_edge_in_hse06_ev": {"mean": 2.02, "standard_deviation": 0.47, "sites": 6}, "below_conduction_edge_in_hse06_ev": {"mean": 3.19, "standard_deviation": 0.41, "sites": 6}, "above_valence_edge_by_site_in_hse06_ev": [2.81, 2.33, 1.87, 1.63, 1.6, 1.85], "above_valence_edge_where_all_carriers_are_on_or_beside_the_defect_in_hse06_ev": {"mean": 1.86, "standard_deviation": 0.29, "sites": 5}, "above_valence_edge_in_r2scan_ev": {"mean": 0.94, "standard_deviation": 0.33, "sites": 6}, "notes_on_hse06": ["At 5 of the 6 sites the spin changes on the atoms beside the Mg, and hardly on the Mg itself.", "At 1 of the 6 sites a carrier lies mainly on the film's atoms beyond the defect's first neighbours at charge 0, in a trap that the film has anyway or that the defect made."]}, {"charges": "−1/−2", "above_valence_edge_in_hse06_ev": {"mean": 1.08, "standard_deviation": 0.17, "sites": 6}, "below_conduction_edge_in_hse06_ev": {"mean": 4.13, "standard_deviation": 0.27, "sites": 6}, "above_valence_edge_by_site_in_hse06_ev": [0.83, 1.12, 1.23, 1.28, 1.02, 0.99], "above_valence_edge_in_r2scan_ev": {"mean": 0.43, "standard_deviation": 0.11, "sites": 6}, "notes_on_hse06": ["At all 6 sites the spin changes on the atoms beside the Mg, and hardly on the Mg itself."]}, {"charges": "0/−2", "above_valence_edge_in_hse06_ev": {"mean": 1.55, "standard_deviation": 0.19, "sites": 6}, "below_conduction_edge_in_hse06_ev": {"mean": 3.66, "standard_deviation": 0.19, "sites": 6}, "above_valence_edge_by_site_in_hse06_ev": [1.82, 1.73, 1.55, 1.46, 1.31, 1.42], "above_valence_edge_where_all_carriers_are_on_or_beside_the_defect_in_hse06_ev": {"mean": 1.49, "standard_deviation": 0.16, "sites": 5}, "above_valence_edge_in_r2scan_ev": {"mean": 0.69, "standard_deviation": 0.19, "sites": 6}, "notes_on_hse06": ["At 1 of the 6 sites a carrier lies mainly on the film's atoms beyond the defect's first neighbours at charge 0, in a trap that the film has anyway or that the defect made."]}], "vertical_levels": [{"from_charge": "−1", "to_charge": "−2", "above_valence_edge_in_hse06_ev": {"mean": 2.76, "standard_deviation": 0.33, "sites": 6}, "below_conduction_edge_in_hse06_ev": {"mean": 2.45, "standard_deviation": 0.4, "sites": 6}, "above_valence_edge_by_site_in_hse06_ev": [2.29, 3.06, 3.01, 3.06, 2.62, 2.52]}], "states_in_hse06": [{"charge": "0", "sites_by_where_its_carriers_lie": {"on or beside the defect": 5, "some trapped elsewhere in the film": 1}, "sites_where_it_is_the_lowest_of_the_charges_tried_somewhere_in_the_gap": 6, "sites_by_unpaired_electrons": {"0": 6}, "sites_with_a_new_bond_between_anions": {"O–O": 6}, "the_guests_spin_and_bonds_are_of": "the 5 of these sites with no carrier elsewhere", "bonds_of_the_added_Mg": {"O": {"mean_number": 5.8, "mean_length_angstrom": 2.11}}, "formation_energy_in_r2scan_ev": {"mean": 6.31, "standard_deviation": 0.56, "sites": 6}}, {"charge": "−1", "sites_by_where_its_carriers_lie": {"on or beside the defect": 6}, "sites_where_it_is_the_lowest_of_the_charges_tried_somewhere_in_the_gap": 0, "sites_by_unpaired_electrons": {"1": 6}, "sites_by_element_with_most_spin": {"O": 6}, "spin_on_the_added_Mg_where_the_state_has_unpaired_electrons": {"mean": 0.0, "standard_deviation": 0.0, "sites": 6}, "bonds_of_the_added_Mg": {"O": {"mean_number": 5.5, "mean_length_angstrom": 2.13}}, "formation_energy_in_r2scan_ev": {"mean": 7.25, "standard_deviation": 0.33, "sites": 6}}, {"charge": "−2", "sites_where_it_is_the_lowest_of_the_charges_tried_somewhere_in_the_gap": 6, "sites_by_unpaired_electrons": {"0": 6}, "bonds_of_the_added_Mg": {"O": {"mean_number": 5.2, "mean_length_angstrom": 2.11}}, "formation_energy_in_r2scan_ev": {"mean": 7.68, "standard_deviation": 0.35, "sites": 6}}], "film": {"cells": 6, "atoms_in_a_cell": {"O": 72, "Zr": 36}, "atoms_of_all_its_cells_by_number_of_bonds_in_r2scan": {"O": {"2": 12, "3": 262, "4": 156, "5": 2}, "Zr": {"5": 6, "6": 79, "7": 109, "8": 21, "9": 1}}, "density_in_r2scan_rvv10_g_per_cm3": 5.51, "static_dielectric_constant_in_r2scan": 21.55, "electronic_dielectric_constant_in_r2scan": 4.72, "gap_in_hse06_ev": 5.21, "gap_in_r2scan_ev": 4.05, "cells_found_to_trap_one_hole_stably_with_nothing_added_in_hse06": "6 of 6", "level_of_that_hole_above_valence_edge_in_hse06_ev": {"mean": 0.97, "standard_deviation": 0.06, "sites": 6}, "cells_found_to_trap_one_electron_stably_with_nothing_added_in_hse06": "6 of 6", "level_of_that_electron_above_valence_edge_in_hse06_ev": {"mean": 4.61, "standard_deviation": 0.12, "sites": 6}}, "run_times": ["a batch of r²SCAN relaxations in our DFT code, 89 runs (108 atoms): 10 to 781 s each on 16 vCPUs (AMD EPYC).", "a batch of HSE06 relaxations in our DFT code, 45 runs (108 atoms): 39 to 1,135 s each on 16 vCPUs (AMD EPYC).", "a batch of HSE06 single points in our DFT code, 6 runs (108 atoms): 36 to 50 s each on 16 vCPUs (AMD EPYC)."]}